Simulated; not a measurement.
{"fragment": "BH2Cl", "formula": "BH2Cl", "face": "Rh(211)", "about": "Part of a network of reactions for the thermal atomic layer deposition of Rh on itself. The slab was cut from the crystal at rev-vdW-DF2's lattice (a = 3.811 Å), and is 8.4 Å thick, with its lowest 50% of atoms held. It has (111) terraces three atoms wide, between (100) steps. In rev-vdW-DF2's tests of this slab with Cl, CO and an adatom, a finer k-mesh than the energies' moved an energy of adsorption by up to 0.02 eV (1.3%), a wider cell (where the site was the same) by 0.006 eV (0.4%), and more held layers by 0.03 eV (1.7%), where the percentages are of those energies' mean size. The clean slab has no moment in rev-vdW-DF2, but r²SCAN+rVV10 has a magnetic state that is 2 meV an atom lower, which isn't used.", "method": "Plane-wave PAW DFT. rev-vdW-DF2 made the structures and vibrations, from starts that learned potentials proposed, and r²SCAN+rVV10, optB88-vdW and RPBE are single points on those structures. optB88-vdW is close kin to rev-vdW-DF2, so their agreement shows little, and RPBE has no dispersion, so it binds large fragments too weakly. A star marks what is adsorbed. Each fragment is alone in its cell on a clean face, where a film that grows is crowded and rough. Energies are electronic, with no zero-point energy unless they say so. The slab is Rh72, with its lowest 36 atoms held, in a cell of 1.07 nm² by 25 Å, with a dipole correction. Its k-mesh is 2×2 shifted for structures and 3×3 for energies, which are extrapolated from a Gaussian smearing of 0.2 eV. Each energy had a search for lower electronic states. rev-vdW-DF2's also tested for a magnet, and the other methods have spin only where it found one. Free molecules and solids were relaxed in rev-vdW-DF2 too, in cells and meshes of their own, and each method has one cutoff for them and the slab. Atoms count as bonded within 1.22 times the sum of their covalent radii plus 0.1 Å, and hollows of different stacking aren't told apart. Wavenumbers are with the slab held still, so by the reduced mass the stretch of a bond to one of its atoms is too low, by up to about half where that atom is much the lighter.", "search": "The learned potential PET-MAD relaxed 40 starts, which were made by docking it at random sites. It then tried 16 changes to the lowest. Another learned potential relaxed 96 more starts. DFT relaxed 5 of the proposed structures.", "known_errors": ["Against 9 binding energies of H, O and small molecules on Ru, Rh and Ir, derived from measurements, the mean absolute error was 0.33 eV (29% of the mean size) in rev-vdW-DF2, 0.49 (43%) in r²SCAN+rVV10, 0.33 (29%) in optB88-vdW and 0.29 (25%) in RPBE. In rev-vdW-DF2, all of them were too strong. RPBE's error is mostly that of NH₃ and two alkanes, which it binds too weakly or not at all. In rev-vdW-DF2, 7 differences between them of over 0.2 eV (0.61 on average) were 25% off, and 100% had the right sign. So rev-vdW-DF2 missed our pass mark (0.2 eV and 25%, with differences under 50% off and 85% right in sign). Trends between faces are barely tested. No measured case had a halogen, a precursor or a large ligand, or was on Mo or a compound.", "A random 75 early fragments were searched again, about three times as hard and from another seed. In rev-vdW-DF2 that found a state over 0.1 eV lower (3% of a mean formation energy) in 6 of them, by at most 0.8 eV. The larger ones among them had had about 50 to 65 starts on PET-MAD, where later ones have 112."], "first_starts_that_became_something_else_on_PET-MAD": {"BCl* + 2 H*": 6, "BHCl* + H*": 2}, "adsorption_energy_eV": {"reaction": "BH2Cl(g) → BH2Cl*", "rev-vdW-DF2": -2.53, "r²SCAN+rVV10": -2.92, "optB88-vdW": -2.32, "RPBE": -1.6, "range": "1.32 eV, 56% of their mean size (0.60 eV without RPBE)", "signs": "agree"}, "formation_energy_eV": {"reaction": "BH3(g) + HCl(g) → BH2Cl* + H2(g)", "rev-vdW-DF2": -3.48, "r²SCAN+rVV10": -3.86, "optB88-vdW": -3.28, "RPBE": -2.48, "range": "1.38 eV, 42% of their mean size (0.58 eV without RPBE)", "signs": "agree"}, "desorption": {"about": "Whole, by detailed balance with an ideal gas, assuming that every collision sticks with no barrier, on 15 sites a nm². It may react sooner. The adsorbate's atoms vibrate harmonically on a rigid slab, with imaginary modes and those under 50 cm⁻¹ raised to that, which understates the entropy of what is loosely bound.", "°C": [200, 300, 400], "rev-vdW-DF2_zero_point_change_on_adsorbing_eV": -0.03, "free_energy_of_adsorption_at_10_Pa_eV": {"rev-vdW-DF2": [-1.32, -1.06, -0.8], "r²SCAN+rVV10": [-1.71, -1.45, -1.19], "optB88-vdW": [-1.12, -0.86, -0.6], "RPBE": [-0.39, -0.13, 0.12]}, "log10_rate_constant_per_s": {"rev-vdW-DF2": [-10.0, -5.3, -2.0], "r²SCAN+rVV10": [-14.1, -8.7, -5.0], "optB88-vdW": [-7.8, -3.5, -0.5], "RPBE": [-0.1, 2.9, 4.9], "range": [14.0, 11.6, 9.9], "range_without_RPBE": [6.3, 5.2, 4.5]}}, "in_rev-vdW-DF2": {"bonded": "B to 3 Rh; H to 1 Rh (×2); Cl to 1 Rh", "bonds_to_the_slab_Å": {"B1–Rh(s)": [2.12, 2.17, 2.17], "H2–Rh(s)": [1.7], "H3–Rh(s)": [1.7], "Cl4–Rh(s)": [2.44]}, "own_bonds_Å": {"B1–H2": 1.4, "B1–H3": 1.4, "B1–Cl4": 1.91}, "bader_charge_e": -0.15, "bader_charges_e": {"B1": 0.95, "H2": -0.28, "H3": -0.28, "Cl4": -0.54}, "work_function_eV": {"clean": 5.15, "with_it": 5.05}, "d_band_centre_of_the_bonded_atoms_when_clean_eV": -1.8, "largest_move_of_a_slab_atom_Å": 0.11, "wavenumbers_cm-1": "75 152 193 363 394 493 565 661 1087 1141 1676 1686", "poses_and_their_eV_above_it_on_the_structures_mesh": [["B to 3 Rh; H to 1 Rh (×2); Cl to 1 Rh", 0.0], ["B to 3 Rh; H to 1 Rh (×2); Cl to 1 Rh", 0.13], ["B to 3 Rh; H to 1 Rh (×2); Cl to 1 Rh", 0.15], ["B to 2 Rh; H to 1 Rh (×2)", 0.34], ["B to 2 Rh; H to 1 Rh (×2); Cl to 1 Rh", 0.37]], "structure_Å": "B1 0.00 0.00 0.50; H2 1.31 -0.17 0.97; H3 -0.43 1.25 0.97; Cl4 -0.90 -1.10 1.79; Rh(s) -0.61 -0.75 -1.39; Rh(s) -0.26 1.84 -0.61; Rh(s) 1.86 0.11 -0.61; Rh(s) -1.99 -2.44 0.07"}, "run_times": ["a search for a fragment's poses with the learned potential PET-MAD (76 atoms): 322 s on 16 vCPUs (Intel Xeon).", "relaxations with a learned potential, and not DFT (76 atoms): 13 s on one shared H100.", "rev-vdW-DF2 relaxation of a slab, 6 runs (72 to 76 atoms): 34 to 210 s each on 16 vCPUs (AMD EPYC, Intel Xeon).", "rev-vdW-DF2 single point on a slab, with a search for lower electronic states, 3 runs (72 to 76 atoms): 25 to 503 s each on 16 vCPUs (AMD EPYC, Intel Xeon).", "r²SCAN+rVV10 single point on a slab, with a search for lower electronic states, 2 runs (72 to 76 atoms): 122 to 305 s each on 16 vCPUs (AMD EPYC).", "optB88-vdW single point on a slab, with a search for lower electronic states, 2 runs (72 to 76 atoms): 38 to 82 s each on 16 vCPUs (AMD EPYC).", "RPBE single point on a slab, with a search for lower electronic states, 2 runs (72 to 76 atoms): 29 to 70 s each on 16 vCPUs (AMD EPYC).", "rev-vdW-DF2 force constants of an adsorbate by finite differences in the DFT code (76 atoms): 825 s on 16 vCPUs (Intel Xeon)."]}